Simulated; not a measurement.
{"formula": "Ag3NpSe4", "space_group": "C2/m", "property": "magnetic ground state among collinear orders", "method": {"name": "r²SCAN", "program": "dft", "known_error": "On compounds of Ce, Yb and the actinides in our tests, it told rightly whether a magnet has a net moment or is an antiferromagnet in 29 of 41, and gave moments to 30 of 43 that have no magnetic order."}, "notes": ["The moments are spins alone, and a site's is that within a sphere whose radius is about 0.4 of its atom's shortest bond.", "A label such as Ag1 counts that element's sites, in the structure's order.", "The values with spin–orbit coupling rest on a further run, with no atom moved and the spins started along c. All the others leave it out. A small change in an actinide's spin doesn't show that the coupling matters little.", "The polarisation is averaged over about 0.1 eV.", "A partly filled 5f shell has several states in r²SCAN, and a calculation can end in one that is up to 0.1 eV per atom above the lowest, with another gap and another ranking of the magnetic orders.", "The moments on neptunium are the spins alone, without the orbital moment, which opposes the spin and is usually as large or larger. The real moments on neptunium, and their order, may be quite different, or they may vanish.", "r²SCAN puts the filled 5f levels of neptunium too high and the empty ones too low, which can close a gap, and then makes its magnetic order and spin polarisation unreliable.", "r²SCAN can give a metal moments that are too large, or that the real one lacks, and can choose the wrong order."], "caution": "Some of these results are doubtful; see the notes after them.", "structure": {"cell": {"a": 11.101, "b": 7.935, "c": 4.197, "beta": 94.63}, "sites": [["Ag", "2a", 0, 0, 0], ["Ag", "4f", 0.25, 0.25, 0.5], ["Np", "2b", 0, 0.5, 0], ["Se", "4h", 0, 0.2532, 0.5], ["Se", "4i", 0.2471, 0, 0.9233]], "relaxed_in": "r²SCAN", "starting_structure": "a calculated one from the Alexandria database"}, "values": {"magnetic_order": "ferromagnetic", "kind_of_order_is_decided_in_this_method": false, "net_moment_μB_per_formula_unit": 2.81, "magnetisation_T": 0.18, "site_moments_μB": {"Ag1": -0.03, "Ag2": -0.03, "Np": 3.09, "Se1": -0.08, "Se2": -0.08}, "spin_polarisation_at_fermi_level_percent": 3, "with_spin_orbit": {"sizes_of_spin_moments_μB": {"Np": 2.91}, "net_spin_moment_μB_per_formula_unit": 2.76}, "without_it_on_the_same_k_points": {"sizes_of_spin_moments_μB": {"Np": 3.09}, "net_spin_moment_μB_per_formula_unit": 2.89}, "list_of_orders_from_another_structure_or_filling": [{"order": "spins opposed in all of the Np–Np pairs at 4.22 Å and half at 6.81 Å", "energy_meV_per_magnetic_atom": -217}, {"order": "spins opposed in none of the Np–Np pairs at 4.22 Å and half at 6.81 Å", "energy_meV_per_magnetic_atom": -118}, {"order": "spins opposed in none of the Np–Np pairs at 4.22 Å and all at 6.81 Å", "energy_meV_per_magnetic_atom": -110}, {"order": "parallel spins", "energy_meV_per_magnetic_atom": 0}]}, "ground_state": {"method": "r²SCAN", "program": "dft", "energy_above_hull_meV_per_atom": 41}, "notes_on_the_results": {"notes": ["By their coarse meshes of k-points, the list's energies can be several meV off.", "The magnetic order is undecided, since the lowest states are too close to rank with confidence. One of them has opposed spins and no net moment, and the values are for another.", "This is the lowest state found from six collinear starts. The list's distances and energies, per Np, are from rougher runs with fewer k-points, on the structure to which parallel spins first relaxed. With the two compared states relaxed and with the full k-points, the best other state lies 1.7 meV per Np higher. The list leaves out further states, from +6.9 up.", "Parallel spins gain 118 meV per Np by a distortion that changes the crystal's symmetry, to which an opposed order led, and the comparison allows for that. Much of that gain may come from another filling of the f orbitals, and not from the atoms' moves.", "The list is from before parallel spins gained 118 meV per Np, so its differences hold much of that gain, and aren't couplings of the spins."]}}